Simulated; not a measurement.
{"formula": "C16H14BrNO2", "space_group": "P2_1", "property": "electric field gradients and quadrupole couplings", "method": {"name": "r²SCAN+rVV10", "program": "dft", "known_error": "In our tests on 74 crystals, 83 quadrupole couplings of various elements lay typically 10% from the measured ones, and within 25% four times in five, though small ones can be far off."}, "notes": ["The gradients are for atoms at rest. Vzz is the tensor's principal value of largest size. A coupling is the size of eQVzz/h, for the isotope's tabulated quadrupole moment Q (Stone, IAEA, INDC(NDS)-0833, 2021). A site's number counts its element's sites in the structure's order.", "Our tests had no ²H, and no ¹⁴N in a molecule. Where water or a CH₃, NH₃ or NH₄ group turns, a measured coupling is an average, and can be far smaller.", "The remaining notes are on the crystal's structure and ground state.", "In a crystal of molecules, the gap in r²SCAN+rVV10 was typically 35 to 45% narrower than by G₀W₀ in our tests."], "caution": "Some of these results are doubtful; see the notes after them.", "structure": {"cell": {"a": 5.828, "b": 7.818, "c": 15.198, "beta": 97.24}, "sites": [["C", "2a", -0.0018, 0, 0.2282], ["C", "2a", 0.0344, 0.2746, 0.4209], ["C", "2a", 0.0816, 0.6129, 0.3848], ["C", "2a", 0.0839, 0.799, 0.3635], ["C", "2a", 0.0856, 0.6757, 0.1368], ["C", "2a", 0.111, 0.1083, 0.1625], ["C", "2a", 0.1494, 0.8757, 0.6155], ["C", "2a", 0.1539, 0.5522, 0.0796], ["C", "2a", 0.1614, 0.8631, 0.2734], ["C", "2a", 0.2342, 0.7295, 0.2109], ["C", "2a", 0.2515, 0.3491, 0.4384], ["C", "2a", 0.2774, 0.5213, 0.4191], ["C", "2a", 0.3591, 0.9431, 0.3357], ["C", "2a", 0.3737, 0.482, 0.0971], ["C", "2a", 0.4521, 0.654, 0.2274], ["C", "2a", 0.477, 0.0298, 0.8287], ["H", "2a", -0.0151, 0.1957, 0.1273], ["H", "2a", 0.0068, 0.1414, 0.4359], ["H", "2a", 0.0602, 0.5817, 0.7208], ["H", "2a", 0.0376, 0.513, 0.022], ["H", "2a", 0.0853, 0.2308, 0.8784], ["H", "2a", 0.0774, 0.3584, 0.6228], ["H", "2a", 0.1581, 0.4368, 0.8036], ["H", "2a", 0.1836, 0.0297, 0.1134], ["H", "2a", 0.2521, 0.1847, 0.1964], ["H", "2a", 0.3206, 0.8208, 0.6318], ["H", "2a", 0.3068, 0.973, 0.8146], ["H", "2a", 0.3995, 0.2748, 0.4667], ["H", "2a", 0.4453, 0.5823, 0.4309], ["H", "2a", 0.4274, 0.1888, 0.7152], ["O", "2a", 0.2827, 0.8891, 0.4122], ["O", "2a", 0.4722, 0.5277, 0.6695], ["N", "2a", 0.1281, 0.0419, 0.6319], ["Br", "2a", 0.4766, 0.3203, 0.0174]], "relaxed_in": "r²SCAN+rVV10", "starting_structure": "a measured one from the Crystallography Open Database"}, "values": {"sites": {"C1": {"Vzz_1e21_V_per_m2": 1.34, "asymmetry": 0.4}, "C2": {"Vzz_1e21_V_per_m2": 2.96, "asymmetry": 0.12}, "C3": {"Vzz_1e21_V_per_m2": 2.49, "asymmetry": 0.47}, "C4": {"Vzz_1e21_V_per_m2": 4.38, "asymmetry": 0.23}, "C5": {"Vzz_1e21_V_per_m2": 2.93, "asymmetry": 0.04}, "C6": {"Vzz_1e21_V_per_m2": 0.75, "asymmetry": 0.12}, "C7": {"Vzz_1e21_V_per_m2": 3.23, "asymmetry": 0.59}, "C8": {"Vzz_1e21_V_per_m2": 2.55, "asymmetry": 0.21}, "C9": {"Vzz_1e21_V_per_m2": 1.2, "asymmetry": 0.65}, "C10": {"Vzz_1e21_V_per_m2": 2.21, "asymmetry": 0.72}, "C11": {"Vzz_1e21_V_per_m2": 3.82, "asymmetry": 0.05}, "C12": {"Vzz_1e21_V_per_m2": 2.86, "asymmetry": 0.08}, "C13": {"Vzz_1e21_V_per_m2": -3.69, "asymmetry": 0.91}, "C14": {"Vzz_1e21_V_per_m2": -3.5, "asymmetry": 0.59}, "C15": {"Vzz_1e21_V_per_m2": 3.16, "asymmetry": 0.1}, "C16": {"Vzz_1e21_V_per_m2": 2.63, "asymmetry": 0.22}, "H1": {"Vzz_1e21_V_per_m2": 2.8, "asymmetry": 0.02, "isotope": "2H", "quadrupole_coupling_size_MHz": 0.194, "highest_NQR_line_MHz": 0.146}, "H2": {"Vzz_1e21_V_per_m2": 2.9, "asymmetry": 0.04, "isotope": "2H", "quadrupole_coupling_size_MHz": 0.2, "highest_NQR_line_MHz": 0.152}, "H3": {"Vzz_1e21_V_per_m2": 2.74, "asymmetry": 0.05, "isotope": "2H", "quadrupole_coupling_size_MHz": 0.189, "highest_NQR_line_MHz": 0.145}, "H4": {"Vzz_1e21_V_per_m2": 2.88, "asymmetry": 0.07, "isotope": "2H", "quadrupole_coupling_size_MHz": 0.199, "highest_NQR_line_MHz": 0.153}, "H5": {"Vzz_1e21_V_per_m2": 2.85, "asymmetry": 0.07, "isotope": "2H", "quadrupole_coupling_size_MHz": 0.197, "highest_NQR_line_MHz": 0.151}, "H6": {"Vzz_1e21_V_per_m2": 2.61, "asymmetry": 0.06, "isotope": "2H", "quadrupole_coupling_size_MHz": 0.181, "highest_NQR_line_MHz": 0.138}, "H7": {"Vzz_1e21_V_per_m2": 2.72, "asymmetry": 0.03, "isotope": "2H", "quadrupole_coupling_size_MHz": 0.188, "highest_NQR_line_MHz": 0.143}, "H8": {"Vzz_1e21_V_per_m2": 2.79, "asymmetry": 0.02, "isotope": "2H", "quadrupole_coupling_size_MHz": 0.193, "highest_NQR_line_MHz": 0.146}, "H9": {"Vzz_1e21_V_per_m2": 2.78, "asymmetry": 0.04, "isotope": "2H", "quadrupole_coupling_size_MHz": 0.192, "highest_NQR_line_MHz": 0.146}, "H10": {"Vzz_1e21_V_per_m2": 2.77, "asymmetry": 0.06, "isotope": "2H", "quadrupole_coupling_size_MHz": 0.192, "highest_NQR_line_MHz": 0.147}, "H11": {"Vzz_1e21_V_per_m2": 2.88, "asymmetry": 0.06, "isotope": "2H", "quadrupole_coupling_size_MHz": 0.199, "highest_NQR_line_MHz": 0.152}, "H12": {"Vzz_1e21_V_per_m2": 2.87, "asymmetry": 0.04, "isotope": "2H", "quadrupole_coupling_size_MHz": 0.198, "highest_NQR_line_MHz": 0.151}, "H13": {"Vzz_1e21_V_per_m2": 2.86, "asymmetry": 0.06, "isotope": "2H", "quadrupole_coupling_size_MHz": 0.198, "highest_NQR_line_MHz": 0.151}, "H14": {"Vzz_1e21_V_per_m2": 2.76, "asymmetry": 0.07, "isotope": "2H", "quadrupole_coupling_size_MHz": 0.191, "highest_NQR_line_MHz": 0.147}, "O1": {"Vzz_1e21_V_per_m2": 13.0, "asymmetry": 0.59, "isotope": "17O", "quadrupole_coupling_size_MHz": 8.08, "highest_NQR_line_MHz": 2.29}, "O2": {"Vzz_1e21_V_per_m2": -13.1, "asymmetry": 0.08, "isotope": "17O", "quadrupole_coupling_size_MHz": 8.1, "highest_NQR_line_MHz": 2.43}, "N": {"Vzz_1e21_V_per_m2": -9.68, "asymmetry": 0.28, "isotope": "14N", "quadrupole_coupling_size_MHz": 4.78, "highest_NQR_line_MHz": 3.92}, "Br": {"Vzz_1e21_V_per_m2": 73.6, "asymmetry": 0.06, "Vzz_axis": "towards a neighbouring C", "isotope": "79Br", "quadrupole_coupling_size_MHz": 549, "highest_NQR_line_MHz": 275}}}, "ground_state": {"method": "r²SCAN+rVV10", "program": "dft", "energy_above_hull_meV_per_atom": 251, "magnetic_order": "none"}, "notes_on_the_results": {"notes": ["Among the atoms of Br, Vzz lies along 2 different directions.", "By Löwdin's projections, Br's p orbital along the axis of Vzz holds 1.20 electrons, and the two across it 1.94 each on average. These counts move charge from anions to cations, so they compare only between sites with like neighbours, and to about 0.03 electron. In our tests such counts followed large changes of a gradient, but not always those of about 10%.", "Where the asymmetry is near 1, Vzz's sign and axis say little.", "The remaining notes are on the crystal's structure and ground state.", "Its volume ends 7% smaller than in the measured structure from which it began. The calculation leaves out thermal and zero-point expansion."]}, "run_times": {"this_property": ["r²SCAN+rVV10 single point with electric field gradients (68 atoms, 60 k-points): 42 s on 16 vCPUs (Intel Xeon).", "r²SCAN+rVV10 single point (68 atoms, 60 k-points): 43 s on 16 vCPUs (AMD EPYC).", "Together these used 23 vCPU-minutes."]}}